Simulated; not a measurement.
{"formula": "Ni6CuZn5", "space_group": "Immm", "property": "relaxed structure and formation energy", "method": {"name": "r²SCAN", "program": "dft", "known_error": "On alloys and other crystals with few anions or none in our tests, it missed measured formation enthalpies by 0.05 eV per atom and volumes by 1.5% on average. Its competing phases and elements may have used any of our builds. Put on one zero, their energies agreed within 0.13 meV per atom in nine of ten, but about one magnetic run in fifty ended in another state."}, "notes": ["A learned potential took the relaxation's first steps, and DFT finished it. No distortion of lower symmetry was looked for, except any that an order of spins or orbitals brings, so the crystal may be unstable against one.", "The hull is built from a list of measured and predicted phases of these elements, in the same method. Most of those were relaxed by a learned potential and then loosely by DFT, which in a few left the potential's cell as it was.", "In our tests the cohesive energies of 22 transition metals missed by 0.4 eV per atom on average, and a compound carries its elements' errors in proportion.", "The states at the Fermi level are averaged over about 0.1 eV.", "A label such as Ni1 counts that element's sites, in the structure's order.", "The formation energy is relative to ferromagnetic fcc Ni, fcc Cu and hcp Zn.", "Our list of phases has no other structure of this formula, so none was compared."], "values": {"formation_energy_eV_per_atom": -0.206, "energy_above_hull_meV_per_atom": 6, "cohesive_energy_eV_per_atom": 3.47, "band_gap_eV": 0.0, "states_at_fermi_level_per_eV_per_atom": 0.28, "unenhanced_sommerfeld_coefficient_mJ_per_K2_per_mol_of_atoms": 0.66, "density_g_per_cm3": 8.99, "volume_Å3_per_atom": 11.44, "magnetic_order": "none", "dimensions_of_bonding": 3, "is_polar": false, "nearest_neighbours_Å": {"Ni–Zn": 2.45, "Ni–Cu": 2.48}, "neighbours": {"Ni1": "6 Zn (2 at 2.45, 2 at 2.46 and 2 at 2.47 Å), 2 Cu at 2.48 Å and 4 Ni at 2.70 Å [cuboctahedron]", "Ni2": "7 Zn (4 at 2.47, 2 at 2.48 and 1 at 2.50 Å), 1 Cu at 2.48 Å and 4 Ni (2 at 2.69 and 2 at 2.70 Å) [cuboctahedron]", "Cu": "8 Ni at 2.48 Å and 4 Zn at 2.67 Å [cuboctahedron]", "Zn1": "8 Ni (4 at 2.46 and 4 at 2.47 Å) and 4 Zn at 2.70 Å [cuboctahedron]", "Zn2": "8 Ni (2 at 2.45, 4 at 2.48 and 2 at 2.50 Å), 2 Cu at 2.67 Å and 2 Zn at 2.72 Å [cuboctahedron]", "Zn3": "8 Ni at 2.47 Å and 4 Zn (2 at 2.70 and 2 at 2.72 Å) [cuboctahedron]"}, "shortest_distances_of_other_pairs_Å": {"Cu–Cu": 3.81}, "lowest_mixture_of_other_formulas": [{"formula": "NiZn", "space_group": "P4/mmm", "share_of_atoms": 0.833, "formation_energy_eV_per_atom": -0.254, "structure_is_from": "the Materials Project"}, {"formula": "Cu", "share_of_atoms": 0.083}, {"formula": "Ni", "share_of_atoms": 0.083}], "energy_above_that_mixture_meV_per_atom": 6}, "structure": {"cell": {"a": 3.811, "b": 6.298, "c": 11.434}, "sites": [["Ni", "4g", 0, 0.2521, 0], ["Ni", "8l", 0, 0.249, 0.3333], ["Cu", "2b", 0, 0.5, 0.5], ["Zn", "2c", 0.5, 0.5, 0], ["Zn", "4i", 0, 0, 0.163], ["Zn", "4j", 0.5, 0, 0.3324]], "relaxed_in": "r²SCAN", "before_relaxation": {"source": "a calculated one from the Alexandria database", "space_group": "Immm", "cell": {"a": 3.84, "b": 6.509, "c": 11.478}, "sites": [["Ni", "4g", 0, 0.2522, 0], ["Ni", "8l", 0, 0.2489, 0.3334], ["Cu", "2b", 0, 0.5, 0.5], ["Zn", "2c", 0.5, 0.5, 0], ["Zn", "4i", 0, 0, 0.1627], ["Zn", "4j", 0.5, 0, 0.3322]]}}, "notes_on_the_results": {"notes": ["The relaxed crystal is itself among the listed phases, one from Alexandria.", "No lower state came from starting with parallel spins."]}, "run_times": {"relaxation_and_ground_state": ["The learned potential PET-OMat, first guess at the structure, which DFT may not use (12 atoms): 8 s on 4 vCPUs (Intel Xeon).", "r²SCAN single point, 5 runs (12 atoms): from 14 s (72 k-points, spin-polarised) to 35 s (648 k-points) on 4 vCPUs, summing to 2.1 min.", "r²SCAN relaxation, 2 runs (12 atoms): 15 s (300 k-points, 7 steps) and 20 s (648 k-points, 6 steps) on 16 vCPUs (AMD EPYC).", "r²SCAN single point with band energies (12 atoms, 320 k-points, bands at 249 k-points): 18 s on 16 vCPUs (AMD EPYC).", "Together these used 23 vCPU-minutes."]}}